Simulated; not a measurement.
{"formula": "Sr2MnO3F", "space_group": "P4/nmm", "property": "magnetic ground state among collinear orders", "method": {"name": "r²SCAN+U (U = 1.7 eV on Mn)", "program": "dft", "known_error": "On oxides and halides with a U in our tests, it told rightly whether a magnet has a net moment or is an antiferromagnet in 158 of 184, missed measured ordered moments by 0.3 μB on average, and gave an order to 10 of 11 that really have none. Its competing phases and elements may have used one too. Put on one zero, their energies agreed within 0.13 meV per atom in nine of ten, but about one magnetic run in fifty ended in another state."}, "notes": ["The moments are spins alone, and a site's is that within a sphere whose radius is about 0.4 of its atom's shortest bond.", "A label such as O1 counts that element's sites, in the structure's order.", "In our tests on oxides, the gap in r²SCAN with a U missed measured ones by 0.5 eV on average, and was about as often too wide as too narrow."], "caution": "Some of these results are doubtful; see the notes after them.", "structure": {"origin_choice": 2, "cell": {"a": 3.779, "c": 13.513}, "sites": [["Sr", "2c", 0.25, 0.25, 0.0989], ["Sr", "2c", 0.25, 0.25, 0.3783], ["Mn", "2c", 0.25, 0.25, 0.7662], ["O", "2c", 0.25, 0.25, 0.9172], ["O", "4f", 0.75, 0.25, 0.2558], ["F", "2c", 0.25, 0.25, 0.5632]], "relaxed_in": "r²SCAN+U (U = 1.7 eV on Mn)", "starting_structure": "a calculated one from the Open Quantum Materials Database"}, "values": {"magnetic_order": "antiferromagnetic", "kind_of_order_is_decided_in_this_method": false, "net_moment_μB_per_formula_unit": 0.0, "site_moments_μB": {"Mn": [3.17, -3.17], "O1": [0.12, -0.12]}, "list_of_orders": [{"order": "spins opposed in none of the Mn–Mn pairs at 3.79 Å, none at 6.83 Å and all at 7.68 Å", "energy_meV_per_magnetic_atom": -0.1}, {"order": "parallel spins", "energy_meV_per_magnetic_atom": 0}, {"order": "spins opposed in none of the Mn–Mn pairs at 3.79 Å, all at 6.83 Å and all at 7.68 Å", "energy_meV_per_magnetic_atom": 2.5}, {"order": "spins opposed in none of the Mn–Mn pairs at 3.79 Å, all at 6.83 Å and none at 7.68 Å", "energy_meV_per_magnetic_atom": 2.6}, {"order": "the ground state's order (spins opposed in all of the Mn–Mn pairs at 3.79 Å, half at 6.83 Å and half at 7.68 Å)", "energy_meV_per_magnetic_atom": 6.3}]}, "ground_state": {"method": "r²SCAN+U", "program": "dft", "energy_above_hull_meV_per_atom": 27}, "notes_on_the_results": {"notes": ["The lowest orders lie so close that the rougher and the final runs rank them differently, so the kind of order isn't decided.", "By their coarse meshes of k-points, the list's energies can be several meV off.", "Spins are opposed in all of the Mn–Mn pairs at 3.78 Å and in none at 5.34 Å. The spins form alternating (110) layers, 2.7 Å apart. The pairs that O bridges at over 140° are Mn–O–Mn at 3.78 Å (162°), all opposed.", "This is the lowest state found from six collinear starts. The list's distances and energies, per Mn, are from rougher runs with fewer k-points, on the structure relaxed from parallel spins. With the two compared states relaxed and with the full k-points, this state lies 1.3 meV per Mn below parallel spins. The order that is lowest in the list has no final run to set against this one, so the pattern of the opposed spins is in doubt. The list leaves out further states, from +3.0 up. In the list, the states at −0.1, 0, +2.5 and +2.6 are metals.", "The electrons with a U may settle in several states, and this is the lowest that a search found in this cell."]}}